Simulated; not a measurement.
{"formula": "C16H17BrClNO2", "space_group": "P-1", "property": "orbital make-up of the electronic states", "method": {"name": "r²SCAN+rVV10, with Löwdin's projections of the states", "program": "our DFT code", "known_error": "In our tests on 61 crystals, our DFT code and VASP agreed within 0.05 eV on a centre and 1 point on a share nine times in ten, but another choice of orbitals often changes a share by 10 to 60% of itself, and typically moves a centre by 0.1 eV, or by 0.3 for an early metal's d and 0.7 for a metal's p."}, "notes": ["Our DFT code projects the states on free atoms' orbitals, made orthogonal by Löwdin's method, and our own script averages over energy, so counts and shares are approximate.", "A shell's centre is the mean energy of the middle 80% of its filled states, over all its element's atoms, and its marks are the means around their 10% and 90% points. Its count includes its share of the bonds, so a formally empty shell has one too.", "What a shell has below the lowest energy that is counted, as in the 2s bands of N, O and F, is left out, so its count can be short.", "Energies are from the valence-band top, and states are counted down to −12 eV. A shell may have gaps between its marks, so its centre is a mean and needn't be a level. Weight in a distant band can pull a mark far out, and the centre too.", "The shares of the highest filled and the lowest empty state are means over any states that are degenerate with them. Those within 0.3 eV can differ, since a flatter band nearby can outweigh that state.", "The rest of the states lies in shells that aren't named, such as most elements' outer s, or in no orbital, as between the atoms.", "These states are calculated without spin–orbit coupling, which would split Br 4p.", "The remaining notes are on the crystal's structure and ground state.", "In a crystal of molecules, the gap in r²SCAN+rVV10 was typically 35 to 45% narrower than by G₀W₀ in our tests."], "values": {"filled_shells": {"C 2p": {"electrons_per_atom": 2.8, "centre_eV": -4.58, "lower_mark_eV": -8.7, "upper_mark_eV": -0.9}, "H 1s": {"electrons_per_atom": 0.7, "centre_eV": -5.14, "lower_mark_eV": -9.1, "upper_mark_eV": -2.3}, "O 2p": {"electrons_per_atom": 4.7, "centre_eV": -3.17, "lower_mark_eV": -7.5, "upper_mark_eV": -0.2}, "N 2p": {"electrons_per_atom": 3.2, "centre_eV": -4.4, "lower_mark_eV": -9.4, "upper_mark_eV": -0.2}, "Br 4p": {"electrons_per_atom": 5.0, "centre_eV": -2.12, "lower_mark_eV": -5.3, "upper_mark_eV": -0.6}, "Cl 3p": {"electrons_per_atom": 5.1, "centre_eV": -2.28, "lower_mark_eV": -5.6, "upper_mark_eV": -1.0}}, "shares_within_0.3_eV_of_the_valence_band_top_percent": {"C 2p": 38, "O 2p": 31, "N 2p": 13, "Br 4p": 8, "H 1s": 4, "Cl 3p": 3, "the rest": 2}, "shares_within_0.3_eV_of_the_conduction_band_bottom_percent": {"C 2p": 71, "Cl 3p": 6, "H 1s": 5, "Br 4p": 4, "O 2p": 1, "N 2p": 1, "the rest": 13}, "shares_of_the_highest_filled_state_percent": {"O 2p": 56, "C 2p": 30, "Cl 3p": 4, "N 2p": 4, "Br 4p": 2, "H 1s": 1, "the rest": 3}, "shares_of_the_lowest_empty_state_percent": {"C 2p": 65, "Cl 3p": 8, "H 1s": 6, "Br 4p": 4, "O 2p": 2, "the rest": 15}}, "structure": {"cell": {"a": 6.313, "b": 11.227, "c": 11.265, "alpha": 78.43, "beta": 75.71, "gamma": 85.66}, "sites": [["C", "2i", -0.0111, 0.2411, 0.2032], ["C", "2i", 0.0589, 0.2052, 0.9213], ["C", "2i", 0.0664, 0.1286, 0.1948], ["C", "2i", 0.0755, 0.3487, 0.1049], ["C", "2i", 0.187, 0.3486, 0.502], ["C", "2i", 0.2378, 0.093, 0.0887], ["C", "2i", 0.2591, 0.1974, 0.9771], ["C", "2i", 0.2897, 0.315, 0.0211], ["C", "2i", 0.2751, 0.2535, 0.4408], ["C", "2i", 0.2943, 0.3866, 0.5811], ["C", "2i", 0.3788, 0.4003, 0.8964], ["C", "2i", 0.3987, 0.6296, 0.3109], ["C", "2i", 0.4203, 0.7643, 0.4626], ["C", "2i", 0.4651, 0.1984, 0.8707], ["C", "2i", 0.471, 0.1969, 0.4589], ["C", "2i", 0.4921, 0.3306, 0.5991], ["H", "2i", 0.0459, 0.6133, 0.9477], ["H", "2i", 0.0622, 0.1256, 0.879], ["H", "2i", 0.0949, 0.7919, 0.0088], ["H", "2i", 0.062, 0.2854, 0.8478], ["H", "2i", 0.0358, 0.3939, 0.4859], ["H", "2i", 0.1407, 0.7407, 0.7189], ["H", "2i", 0.1915, 0.0101, 0.0657], ["H", "2i", 0.1931, 0.2249, 0.3777], ["H", "2i", 0.2264, 0.4607, 0.6291], ["H", "2i", 0.2295, 0.6648, 0.3236], ["H", "2i", 0.2669, 0.8087, 0.4487], ["H", "2i", 0.3929, 0.0735, 0.1169], ["H", "2i", 0.3979, 0.5306, 0.3244], ["H", "2i", 0.3897, 0.8361, 0.0953], ["H", "2i", 0.4465, 0.1479, 0.8006], ["H", "2i", 0.4603, 0.8774, 0.5882], ["H", "2i", 0.5026, 0.3666, 0.1015], ["O", "2i", 0.365, 0.5118, 0.8735], ["O", "2i", 0.4601, 0.2905, 0.0848], ["N", "2i", 0.4846, 0.3277, 0.8172], ["Br", "2i", 0.0446, 1.0036, 0.6734], ["Cl", "2i", 0.113, 0.4708, 0.1814]], "relaxed_in": "r²SCAN+rVV10", "starting_structure": "a measured one from the Crystallography Open Database"}, "ground_state": {"method": "r²SCAN+rVV10", "program": "our DFT code", "energy_above_hull_meV_per_atom": 220, "magnetic_order": "none"}, "notes_on_the_results": {"notes": ["The remaining notes are on the crystal's structure and ground state.", "Its volume ends 7% smaller than in the measured structure from which it began. The calculation leaves out thermal and zero-point expansion."]}, "run_times": {"this_property": ["Our DFT code, r²SCAN+rVV10 single point with density of states (76 atoms, 36 k-points, 270-point k-mesh for the density of states): 2.4 min on 16 vCPUs (AMD EPYC)."]}}